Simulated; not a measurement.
{"formula": "SnSe", "space_group": "Cmcm", "property": "Seebeck coefficient against doping and temperature", "of": {"carriers": "holes"}, "method": {"name": "Boltzmann equation at a constant relaxation time, on r²SCAN's bands with spin–orbit coupling and without rVV10", "program": "The DFT code and BoltzTraP2 26.3.1", "known_error": "In our tests on 18 doped crystals with gaps under 1 eV in r²SCAN, it missed 76 measured coefficients by 24 μV/K in the median, and nine in ten by under 100."}, "notes": ["BoltzTraP2 interpolated the bands from 549 k-points that symmetry leaves distinct, and misses further points near the edges by about 2 meV.", "Each mass is that of one parabolic band with as many holes and the same conductivity or Seebeck coefficient. Those are of the holes alone, and count the undoped crystal's own among them.", "The values without an axis are for grains of all orientations side by side.", "While one sign of carrier conducts, the coefficient depends on how the relaxation time changes with energy, and not on its length. The second set of values has scattering in proportion to the density of states, which in doped crystals missed measurements by more, nearly always falling short, and sometimes had the wrong sign.", "Doping only moves the Fermi level in the static crystal's bands, which is crude at 10²¹ per cm³. Phonon drag and polarons are left out, and whether the crystal can be so doped or so heated isn't calculated.", "The remaining notes are on the crystal's structure and ground state.", "A real form can lie above another if it is made at high pressure or temperature. DFT can also misrank two forms, as r²SCAN puts rutile above anatase, and hcp Co above bcc."], "caution": "Some of these results are doubtful; see the notes after them.", "values": {"net_doping_per_cm3": [1e+18, 1e+19, 1e+20, 1e+21], "seebeck_coefficient_microvolt_per_K": {"300 K": [322, 164, 86, 23], "600 K": [221, 289, 158, 50], "900 K": [65, 229, 211, 82]}, "seebeck_coefficient_with_scattering_by_density_of_states_microvolt_per_K": {"300 K": [236, 75, 5, 7], "600 K": [176, 161, 42, 8], "900 K": [5, 111, 83, 11]}, "seebeck_coefficient_by_axis_microvolt_per_K": {"a": {"300 K": [326, 166, 90, 25], "600 K": [400, 298, 160, 54], "900 K": [307, 335, 216, 88]}, "b": {"300 K": [306, 149, 66, 23], "600 K": [-302, 190, 131, 58], "900 K": [-313, -227, 161, 97]}, "c": {"300 K": [323, 165, 86, 22], "600 K": [400, 297, 160, 47], "900 K": [323, 338, 213, 76]}}, "conductivity_over_relaxation_time_1e18_per_ohm_m_s": {"300 K": [0.23, 2.1, 17, 100], "600 K": [0.4, 1.8, 15, 95], "900 K": [1.7, 2.3, 13, 85]}, "conductivity_over_relaxation_time_by_axis_1e18_per_ohm_m_s": {"a": {"300 K": [0.24, 2.2, 18, 110], "600 K": [0.34, 1.9, 17, 100], "900 K": [1.2, 2.1, 14, 94]}, "b": {"300 K": [0.061, 0.53, 3.3, 14], "600 K": [0.31, 0.43, 2.8, 14], "900 K": [2.0, 1.3, 2.4, 13]}, "c": {"300 K": [0.4, 3.6, 30, 180], "600 K": [0.56, 3.2, 27, 170], "900 K": [1.9, 3.4, 23, 150]}}, "undoped_seebeck_coefficient_microvolt_per_K": {"300 K": 126, "600 K": 70, "900 K": 38}, "undoped_seebeck_coefficient_with_scattering_by_density_of_states_microvolt_per_K": {"300 K": 324, "600 K": 85, "900 K": -12}, "undoped_seebeck_coefficient_by_axis_microvolt_per_K": {"a": {"300 K": 553, "600 K": 380, "900 K": 295}, "b": {"300 K": -532, "600 K": -373, "900 K": -316}, "c": {"300 K": 542, "600 K": 384, "900 K": 315}}, "undoped_conductivity_over_relaxation_time_1e18_per_ohm_m_s": {"300 K": 0.0073, "600 K": 0.34, "900 K": 1.7}, "undoped_conductivity_over_relaxation_time_by_axis_1e18_per_ohm_m_s": {"a": {"300 K": 0.005, "600 K": 0.23, "900 K": 1.1}, "b": {"300 K": 0.0086, "600 K": 0.42, "900 K": 2.2}, "c": {"300 K": 0.0085, "600 K": 0.37, "900 K": 1.8}}, "undoped_carriers_of_each_sign_per_cm3": {"300 K": 1.9e+16, "600 K": 1e+18, "900 K": 5.9e+18}, "fermi_level_below_the_valence_band_top_eV": {"300 K": [-0.02, 0.06, 0.19, 0.44], "600 K": [-0.1, 0.0, 0.16, 0.42], "900 K": [-0.13, -0.08, 0.11, 0.4]}, "conductivity_mass_in_electron_masses": {"300 K": [0.12, 0.13, 0.16, 0.28], "600 K": [0.15, 0.15, 0.18, 0.3], "900 K": [0.19, 0.19, 0.21, 0.33]}, "seebeck_mass_in_electron_masses": {"300 K": [0.26, 0.32, 0.65, 0.78], "600 K": [0.46, 0.5, 0.71, 0.84], "900 K": [0.65, 0.66, 0.77, 0.95]}, "highest_power_factor_over_relaxation_time_1e10_W_per_m_K2_s": {"300 K": 16, "600 K": 45, "900 K": 74}, "doping_at_that_power_factor_per_cm3": {"300 K": 2e+20, "600 K": 3e+20, "900 K": 3e+20}, "seebeck_coefficient_at_that_power_factor_microvolt_per_K": {"300 K": 69, "600 K": 115, "900 K": 140}, "with_a_coefficient_of_at_least_100_microvolt_per_K": {"highest_power_factor_over_relaxation_time_1e10_W_per_m_K2_s": {"300 K": 10}, "doping_at_that_power_factor_per_cm3": {"300 K": 5e+19}, "seebeck_coefficient_at_that_power_factor_microvolt_per_K": {"300 K": 100}}, "gap_of_these_bands_eV": 0.28}, "structure": {"cell": {"a": 4.249, "b": 11.787, "c": 4.224}, "sites": [["Sn", "4c", 0, 0.1252, 0.25], ["Se", "4c", 0, 0.3547, 0.25]], "relaxed_in": "r²SCAN+rVV10", "starting_structure": "a calculated one from the Materials Project"}, "ground_state": {"method": "r²SCAN+rVV10", "program": "dft", "energy_above_hull_meV_per_atom": 20, "magnetic_order": "none"}, "notes_on_the_results": {"notes": ["The undoped crystal's own electrons and holes change the coefficient by 10 μV/K or more up to 10¹⁸ per cm³ at 600 K and up to 10¹⁹ at 900 K, and the second set's often at heavier doping and lower temperature too. Those values hang on the gap, and on giving electrons and holes the same relaxation time. r²SCAN usually makes a gap too narrow. HSE06 gives these bands a gap of 0.45 eV.", "The bands have a gap of 0.28 eV, against a gap of 0.31 eV without spin–orbit coupling.", "Within 0.3 eV of their top, the valence bands have maxima at a point near k = (0, 1, 0.33) (2 valleys), at a point near k = (0.41, 0.99, 0) (2 valleys, 0.09 eV lower) and at a point near k = (0.38, 0, 0) (2 valleys, 0.20 eV lower). Here k is in the reciprocal axes of the conventional cell. Valleys with a barrier of under 15 meV between them count as one.", "The undoped values hang on the gap, and the coefficient above all on the assumption that electrons and holes have the same relaxation time. At 900 K the two sets disagree even in its sign, so the bands alone don't settle it. At 300 K they hold only for a perfect crystal, since a real one's defects can outnumber so few carriers.", "The highest power factor is sought among the dopings of 10¹⁷ to 10²¹ per cm³ that give the coefficient the carriers' own sign, and leave the Fermi level within 0.5 eV of the gap. At 300 K its coefficient is under 100 μV/K in size, so the carriers' own conduction of heat would leave a poor thermoelectric.", "The remaining notes are on the crystal's structure and ground state.", "The crystal lies 20 meV per atom above another structure of this formula, one from the Materials Project in space group Pnma.", "In r²SCAN+rVV10, a gap as narrow as this crystal's is often half the real one, or less."]}, "run_times": {"this_property": ["r²SCAN single point, 2 runs (4 atoms): 4 s (120 k-points) and 7 s (420 k-points) on 4 vCPUs (AMD EPYC).", "r²SCAN single point with band energies, 3 runs (4 atoms, 216 k-points): from 6 s (bands at 24 k-points) to 12 s (bands at 203 k-points) on 4 vCPUs (AMD EPYC), summing to 25 s.", "r²SCAN+SOC single point with band energies, 3 runs (4 atoms, 200 k-points): from 8 s (bands at 80 k-points) to 15 s (bands at 208 k-points) on 16 vCPUs (AMD EPYC), summing to 37 s.", "r²SCAN+SOC single point with band energies (4 atoms, 200 k-points, bands at 40 k-points): 16 s on 4 vCPUs (AMD EPYC).", "BoltzTraP2, band interpolation and Boltzmann transport (4 atoms, 5 bands, 549 irreducible k-points): 44 s on 4 vCPUs (AMD EPYC).", "BoltzTraP2, band interpolation and search for valleys (4 atoms, 5 bands, 549 irreducible k-points): 37 s on 4 vCPUs (AMD EPYC).", "Together these used 19 vCPU-minutes."]}}